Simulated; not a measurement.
{"formula": "AgSbTeO6", "space_group": "P-31c", "property": "refractive index and optical absorption", "method": {"name": "r²SCAN by independent particles, moved to HSE06's gap, without excitons, local fields, phonons or spin–orbit coupling", "program": "dft", "known_error": "In our tests on 54 crystals with direct gaps over 1.2 eV, it missed the refractive index measured below the gap by 3% on average, while Abbe numbers were about a quarter too high, and absorption near the edge was often only half the measured."}, "notes": ["The onsets share the error of HSE06's gap. In our tests on 80 compounds of Cu or Ag, HSE06 missed the measured gap by 0.35 eV on average, and was usually too narrow.", "The remaining notes are on the crystal's structure and ground state.", "r²SCAN puts Cu's and Ag's filled d levels too high, so such a compound's gap is typically 0.8 to 1.5 eV too narrow, and can close."], "caution": "Some of these results are doubtful; see the notes after them.", "structure": {"cell": {"a": 5.25, "c": 10.4}, "sites": [["Ag", "2b", 0, 0, 0], ["Sb", "2c", "1/3", "2/3", 0.25], ["Te", "2d", "2/3", "1/3", 0.25], ["O", "12i", 0.0082, 0.3812, 0.6455]], "relaxed_in": "r²SCAN", "starting_structure": "a calculated one from the Alexandria database"}, "values": {"refractive_index_at_long_wavelengths": 1.95, "electronic_permittivity": 3.81, "refractive_index_at_589_nm": 2.03, "refractive_index_at_589_nm_by_polarisation": {"across c": 2.05, "along c": 2.0}, "birefringence_at_long_wavelengths": 0.052, "birefringence_at_589_nm": 0.059, "abbe_number": null, "onset_of_direct_absorption_at_1_per_μm_eV": 2.53, "onset_above_band_gap_eV": 0.63, "onset_of_direct_absorption_at_10_per_μm_eV": 4.06, "direct_absorption_at_589_nm_per_μm": 0, "efficiency_of_an_ideal_solar_cell_0.5_μm_thick_by_direct_absorption_percent": 8.7}, "ground_state": {"method": "r²SCAN", "program": "dft", "energy_above_hull_meV_per_atom": 0, "magnetic_order": "none"}, "notes_on_the_results": {"notes": ["Every transition is moved up by 1.20 eV, which makes the least direct gap 1.90 eV, as in HSE06. That is also its band gap.", "The transition across r²SCAN's least direct gap, at Γ, is forbidden or nearly so: its Kane energy 2|p|²/m is under 0.01 eV. The first transition at that point whose mean Kane energy is 1 eV or more lies 2.52 eV higher.", "Direct absorption that is under 1 per μm, but can still matter in a thick piece, begins at the least direct gap of 1.90 eV.", "The polarisations' onsets lie close together: their spread, from where one reaches 1 per μm to where all do, is 0.07 eV.", "Up to 9 eV, the mean ε₂, smoothed, has peaks of 1.2 at 4.2 eV, 1.8 at 5.4 eV, 1.8 at 6.4 eV and 1.7 at 7.7 eV.", "The mean index rises by 0.1221 from 656 to 486 nm, for an Abbe number of 8.5, which doesn't count, since the crystal absorbs at or near those wavelengths.", "Sunlight (AM1.5G) offers 17.1 mA/cm² above the band gap of 1.90 eV, of which a film 500 nm thick on a mirror, with no reflection at its front, absorbs 6.0. With only the radiative loss of a perfect absorber with that gap, a film's efficiency would be 8.7%. That is as uncertain as the absorption near the edge.", "The shift exceeds the gap that it corrects, so the strength of the absorption near the edge is uncertain. If p, d or f levels of Sb and Te form a band edge, spin–orbit coupling mixes them, which can brighten a weak or forbidden transition, though not one that parity forbids."]}, "run_times": {"this_property": ["HSE06 single point with band energies (18 atoms, 75 k-points, bands at 6 k-points): 83 s on 16 vCPUs (Intel Xeon).", "r²SCAN single point with independent-particle optics, 2 runs (18 atoms, 196 k-points): 22 s (1 k-point for the optics, 24 empty bands) and 8.9 min (54 empty bands) on 4 vCPUs (AMD EPYC).", "Together these used 59 vCPU-minutes."]}}